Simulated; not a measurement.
{"formula": "In2O3", "crystal": "In2O3", "space_group": "Ia-3", "property": "how much a point defect lowers the lattice thermal conductivity", "of": {"defect": "Sr on In's site", "site": "8a (0, 0, 0)", "charge": -1, "unpaired_electrons": 0, "guest's_distance_from_that_site_in_r²SCAN_Å": 0.0, "masses_amu": {"Sr": 87.6, "In": 114.8}, "1e20_per_cm3_as_percent_of_the_atoms": 0.13}, "series": ["Defects on In's site in In2O3, at a charge of −1, as scatterers of heat", "Sr on In's site in In2O3, at each charge, as a scatterer of heat", "Sr on In's site in different crystals, at a charge of −1, as a scatterer of heat"], "method": {"programs": "VASP 6.6.1 for the forces, phono3py 4.13 for three-phonon scattering and the Boltzmann equation, FourPhonon 1.3 for four-phonon scattering, and our own scripts for the sum over the three lowest branches, isotope scattering (by Tamura's formula), relaxations, force constants and T-matrix", "steps": ["The defect's spin and starting structure were taken from a separate search of ours in VASP, among several structures. By that search's energies in r²SCAN, set against HSE06's band edges, this is its stable charge for Fermi levels from 0.92 to 2.61 eV above the valence-band top, in a gap of 2.61 eV.", "It was relaxed in r²SCAN in supercells of 80 and 160 sites, and from r²SCAN's structure in HSE06 and in PBEsol in 80, each at that method's own lattice constants, in a uniform background charge. Its distances and stretching constants are given for the large supercell in r²SCAN, and for the small one in the other two.", "In each of those, force constants were calculated for the guest and its first neighbours, and for any far-moved or spin-bearing atoms and their neighbours, by moves of ±0.02 Å, with symmetry used for equivalent atoms. In r²SCAN's small supercell that was done for the nearest 13 atoms, out to about the second neighbours, and every method takes the outer ones' part from there. HSE06 and PBEsol take the change from the small supercell to the large one from r²SCAN. Further out, to about 9 Å, the change in the force constants comes from the defect's strain and the pure crystal's third-order constants.", "Each phonon's rate of scattering is the T-matrix's, which holds to all orders for one defect in an endless crystal (after Mingo and others, 2010). It's averaged over the defect's orientations, multiplied by the concentration, and added to the phonon's other rates. A rate that is given for a frequency is a weighted mean over the phonons within about 12% of it, each scaled to it as the fourth power (or within about 20% and as the square, for the pure crystal's). So near a sharp resonance it can be far from the rate at that very frequency. Mass and bonds interfere, so their separate parts don't add up to the whole. A resonance here is a frequency at which one scattering channel's phase shift rises through an odd multiple of π/2, where that channel scatters as strongly as it can. It may be sharp or very broad, and is counted only if the shift goes on by at least 0.1π before it falls back. The shifts are found with the crystal's spectrum smoothed over about 0.2% of its highest frequency, so a resonance that needs a sharper feature of that spectrum, such as a flat band's edge, isn't counted. In 200 tests on coarser grids of frequencies and wavevectors, 96% gave the same result within 3%. In the others the lowest resonance moved by up to 60%, or was found on only one grid.", "The pure crystal was relaxed in each method, at 0 K and with no thermal expansion. HSE06's was relaxed in r²SCAN with the hybrid's change in the forces and stress added, as found in a supercell of 80 atoms.", "Its harmonic force constants come from moving each atom by ±0.02 Å, in r²SCAN in a supercell of 160 atoms. HSE06's and PBEsol's are those, plus the method's own difference from r²SCAN in 80 atoms. Each supercell has one k-point, away from Γ, and a cutoff of 420 eV. The dipoles' long-range part has VASP's Born charges in PBEsol, and the electronic permittivity in r²SCAN from our DFT code. It's multiplied by 1.06 in HSE06 and 0.88 in PBEsol, as fitted to their distant force constants.", "Its third- and fourth-order constants were fitted to the forces in small, randomly shaken supercells, in r²SCAN and in PBEsol. HSE06 has no fit of its own. It takes r²SCAN's, with the third order multiplied by 1.03, the ratio of the two methods' cubic forces in one shaken supercell.", "The conductivity is the lattice's alone, with three-phonon, four-phonon and natural isotope scattering, and is a mean over directions unless one is named. Relaxation times were summed over a mesh of 343 wavevectors, except in the three lowest branches, which our own script summed over 6,000 distinct ones that crowd towards Γ. There the three- and four-phonon rates are interpolated, with the three-phonon ones near Γ calculated on meshes two and four times as fine. For longer waves than were calculated, both are taken to fall as the square of the frequency. What the full solution of the Boltzmann equation adds to the relaxation times' result was taken from a mesh of 125 wavevectors, and the tunnelling between branches was added."], "known_error": "This method missed our pass mark against measurements at 300 K. For 11 impurities that give few free carriers, r²SCAN's added thermal resistivity is typically off by a factor of 1.6, either way, where the mark was 1.5. The worst three are off by 2.5 to 3, and the conductivity itself typically by 22%. Of 21 pairs of their samples that differ clearly, 15 are in the right order. A twelfth impurity gave no result. No oxide is in that check. It's much worse for dopants that give free carriers. For five in Si, 3C-SiC and GaN, the measured added resistivity is typically four times r²SCAN's, and can be far more, probably because the carriers' own scattering is left out. So these values aren't those of a crystal with that many free carriers. The change in the force constants is cut off beyond the nearest atoms, in every method alike. Against r²SCAN's own forces for a frozen sound wave, on ten dopants, that put the bonds' part of the scattering off by about 10% in the middle of the acoustic band, and by a typical factor of 1.5 (2.7 at worst) at the lowest frequencies tested, either way. Against published calculations of 12 defects, r²SCAN's added resistivity is within 40% for nine. For three shallow dopants it's about two to four times smaller than theirs, which we haven't explained."}, "results": {"r²SCAN": {"mean_conductivity_at_300_K_without_free_carriers_W_per_m_K": {"pure": 12.9, "1e17 per cm³": 12.9, "1e18 per cm³": 12.9, "1e19 per cm³": 12.7, "1e20 per cm³": 11.6, "1e21 per cm³": 8.44}, "defects_per_cm3_that_lower_it_by": {"a tenth": 9.6e+19, "half": "over 1e21"}, "with_1e20_defects_per_cm3": {"fall_at_300_K_percent": 10, "added_thermal_resistivity_at_300_K_m_K_per_kW": 8.9, "conductivity_at_300_K_with_part_of_the_scattering_W_per_m_K": {"the change of mass alone": 12.8, "the change of the bonds alone": 11.2}, "other_conductivities_W_per_m_K": {"at 200 K": {"pure": 22.4, "with_defects": 18.9}, "at 400 K": {"pure": 9.29, "with_defects": 8.58}, "at 600 K": {"pure": 6.12, "with_defects": 5.81}, "with boundaries that limit free paths to 20 nm, at 300 K": {"pure": 3.85, "with_defects": 3.61}, "with boundaries that limit free paths to 100 nm, at 300 K": {"pure": 6.41, "with_defects": 5.74}, "with boundaries that limit free paths to 1000 nm, at 300 K": {"pure": 10.1, "with_defects": 8.97}}, "below_which_half_of_the_heat_is_carried_by_relaxation_times_at_300_K": {"frequency_THz": {"pure": 1.6}, "free_path_nm": {"pure": 140}}, "mean_scattering_rates_of_phonons_at_300_K_per_ns": {"0.5 THz": {"by_the_defects": 0.012, "by_their_mass_alone": 0.00088, "by_their_bonds_alone": 0.011, "in_the_pure_crystal": 4.0}, "1 THz": {"by_the_defects": 0.17, "by_their_mass_alone": 0.014, "by_their_bonds_alone": 0.2, "in_the_pure_crystal": 14}, "1.5 THz": {"by_the_defects": 2.3, "by_their_mass_alone": 0.074, "by_their_bonds_alone": 12, "in_the_pure_crystal": 30}, "2 THz": {"by_the_defects": 62, "by_their_mass_alone": 0.27, "by_their_bonds_alone": 29, "in_the_pure_crystal": 52}, "3 THz": {"by_the_defects": 34, "by_their_mass_alone": 3.6, "by_their_bonds_alone": 39, "in_the_pure_crystal": 110}, "4 THz": {"by_the_defects": 18, "by_their_mass_alone": 6.4, "by_their_bonds_alone": 32, "in_the_pure_crystal": 190}}}, "lowest_resonance": {"frequency_THz": 1.9}, "the_guest's_neighbours": [{"to": "6 O", "distance_Å": 2.42, "stretching_constant_eV_per_Å2": 3.6}], "In's_neighbours_in_the_pure_crystal": [{"to": "6 O", "distance_Å": 2.19, "stretching_constant_eV_per_Å2": 4.3}], "principal_stiffnesses_against_moving_that_atom_alone_eV_per_Å2": {"Sr": [5.8, 14.2, 14.2], "In in the pure crystal": [10.5, 19.1, 19.1]}}, "HSE06": {"mean_conductivity_at_300_K_without_free_carriers_W_per_m_K": {"pure": 12.3, "1e17 per cm³": 12.3, "1e18 per cm³": 12.3, "1e19 per cm³": 12.1, "1e20 per cm³": 11.3, "1e21 per cm³": 8.48}, "defects_per_cm3_that_lower_it_by": {"a tenth": 1.3e+20, "half": "over 1e21"}, "with_1e20_defects_per_cm3": {"fall_at_300_K_percent": 8.3, "added_thermal_resistivity_at_300_K_m_K_per_kW": 7.4, "conductivity_at_300_K_with_part_of_the_scattering_W_per_m_K": {"the change of mass alone": 12.2, "the change of the bonds alone": 10.9}, "other_conductivities_W_per_m_K": {"at 200 K": {"pure": 21.1, "with_defects": 18.4}, "at 400 K": {"pure": 8.93, "with_defects": 8.38}, "at 600 K": {"pure": 5.99, "with_defects": 5.75}, "with boundaries that limit free paths to 20 nm, at 300 K": {"pure": 3.85, "with_defects": 3.63}, "with boundaries that limit free paths to 100 nm, at 300 K": {"pure": 6.29, "with_defects": 5.73}, "with boundaries that limit free paths to 1000 nm, at 300 K": {"pure": 9.77, "with_defects": 8.85}}, "below_which_half_of_the_heat_is_carried_by_relaxation_times_at_300_K": {"frequency_THz": {"pure": 1.6}, "free_path_nm": {"pure": 130}}, "mean_scattering_rates_of_phonons_at_300_K_per_ns": {"0.5 THz": {"by_the_defects": 0.01, "by_their_mass_alone": 0.00082, "by_their_bonds_alone": 0.0098, "in_the_pure_crystal": 4.2}, "1 THz": {"by_the_defects": 0.14, "by_their_mass_alone": 0.013, "by_their_bonds_alone": 0.16, "in_the_pure_crystal": 14}, "1.5 THz": {"by_the_defects": 1.0, "by_their_mass_alone": 0.069, "by_their_bonds_alone": 2.7, "in_the_pure_crystal": 32}, "2 THz": {"by_the_defects": 44, "by_their_mass_alone": 0.25, "by_their_bonds_alone": 62, "in_the_pure_crystal": 55}, "3 THz": {"by_the_defects": 33, "by_their_mass_alone": 3.3, "by_their_bonds_alone": 38, "in_the_pure_crystal": 120}, "4 THz": {"by_the_defects": 17, "by_their_mass_alone": 7.1, "by_their_bonds_alone": 30, "in_the_pure_crystal": 210}}}, "lowest_resonance": {"frequency_THz": 2.1}, "the_guest's_neighbours": [{"to": "6 O", "distance_Å": 2.41, "stretching_constant_eV_per_Å2": 3.4}], "In's_neighbours_in_the_pure_crystal": [{"to": "6 O", "distance_Å": 2.18, "stretching_constant_eV_per_Å2": 4.2}], "principal_stiffnesses_against_moving_that_atom_alone_eV_per_Å2": {"Sr": [5.9, 14.1, 14.1], "In in the pure crystal": [10.6, 19.2, 19.2]}}, "PBEsol": {"mean_conductivity_at_300_K_without_free_carriers_W_per_m_K": {"pure": 12.2, "1e17 per cm³": 12.2, "1e18 per cm³": 12.2, "1e19 per cm³": 12.0, "1e20 per cm³": 11.0, "1e21 per cm³": 8.12}, "defects_per_cm3_that_lower_it_by": {"a tenth": 1e+20, "half": "over 1e21"}, "with_1e20_defects_per_cm3": {"fall_at_300_K_percent": 9.7, "added_thermal_resistivity_at_300_K_m_K_per_kW": 8.8, "conductivity_at_300_K_with_part_of_the_scattering_W_per_m_K": {"the change of mass alone": 12.1, "the change of the bonds alone": 10.7}, "other_conductivities_W_per_m_K": {"at 200 K": {"pure": 21.1, "with_defects": 18.0}, "at 400 K": {"pure": 8.81, "with_defects": 8.17}, "at 600 K": {"pure": 5.85, "with_defects": 5.57}, "with boundaries that limit free paths to 20 nm, at 300 K": {"pure": 3.67, "with_defects": 3.44}, "with boundaries that limit free paths to 100 nm, at 300 K": {"pure": 6.1, "with_defects": 5.49}, "with boundaries that limit free paths to 1000 nm, at 300 K": {"pure": 9.62, "with_defects": 8.57}}, "below_which_half_of_the_heat_is_carried_by_relaxation_times_at_300_K": {"frequency_THz": {"pure": 1.5}, "free_path_nm": {"pure": 130}}, "mean_scattering_rates_of_phonons_at_300_K_per_ns": {"0.5 THz": {"by_the_defects": 0.013, "by_their_mass_alone": 0.00095, "by_their_bonds_alone": 0.013, "in_the_pure_crystal": 4.2}, "1 THz": {"by_the_defects": 0.19, "by_their_mass_alone": 0.015, "by_their_bonds_alone": 0.23, "in_the_pure_crystal": 14}, "1.5 THz": {"by_the_defects": 2.7, "by_their_mass_alone": 0.082, "by_their_bonds_alone": 16, "in_the_pure_crystal": 31}, "2 THz": {"by_the_defects": 52, "by_their_mass_alone": 0.31, "by_their_bonds_alone": 24, "in_the_pure_crystal": 56}, "3 THz": {"by_the_defects": 31, "by_their_mass_alone": 4.3, "by_their_bonds_alone": 35, "in_the_pure_crystal": 120}, "4 THz": {"by_the_defects": 18, "by_their_mass_alone": 6.1, "by_their_bonds_alone": 32, "in_the_pure_crystal": 190}}}, "lowest_resonance": {"frequency_THz": 1.9}, "the_guest's_neighbours": [{"to": "6 O", "distance_Å": 2.41, "stretching_constant_eV_per_Å2": 3.4}], "In's_neighbours_in_the_pure_crystal": [{"to": "6 O", "distance_Å": 2.19, "stretching_constant_eV_per_Å2": 4.2}], "principal_stiffnesses_against_moving_that_atom_alone_eV_per_Å2": {"Sr": [5.6, 13.4, 13.4], "In in the pure crystal": [9.8, 18.2, 18.2]}}}, "agreement": "At 300 K, 1e20 of these defects per cm³ lower the mean conductivity by 10% in r²SCAN, 8.3% in HSE06 and 9.7% in PBEsol. So the methods roughly agree on the added resistivity, whose largest value is 1.21 times the smallest. Beside that of the In that it replaces, the guest's mean stiffness is 30% lower in r²SCAN, 30% lower in HSE06 and 30% lower in PBEsol. In every method the change of the bonds alone scatters more than that of mass. The lowest resonance is at 1.9 THz in r²SCAN, 2.1 THz in HSE06 and 1.9 THz in PBEsol.", "structure": {"host": {"cell_in_Å": {"r²SCAN": {"a": 10.176}, "HSE06": {"a": 10.151}, "PBEsol": {"a": 10.17}}, "sites_in_r²SCAN": [["In", "8a", 0.0, 0.0, 0.0], ["In", "24d", 0.2838, 0.0, 0.25], ["O", "48e", 0.0954, 0.1402, 0.6321]], "starting_structure": "a measured one from the Crystallography Open Database"}, "the_guest's_place_in_r²SCAN_as_fractions_of_the_cell": [0.0, 0.0, 0.0], "nearby_atoms_in_r²SCAN_in_Å_from_the_guest_with_x_along_a_and_y_in_the_plane_of_a_and_b": [["Sr", 0.0, 0.0, 0.0], ["O", 1.14, -1.57, -1.44], ["O", -1.44, 1.14, -1.57], ["O", -1.57, -1.44, 1.14], ["O", -1.15, 1.57, 1.44], ["O", 1.44, -1.15, 1.57], ["O", 1.57, 1.44, -1.15], ["In", 2.24, -0.04, -2.57], ["In", -2.24, 0.04, 2.57], ["In", -2.57, 2.24, -0.04], ["In", 2.57, -2.24, 0.04], ["In", -0.04, -2.57, 2.24], ["In", 0.04, 2.57, -2.24]]}, "notes": {"on all the methods": ["These values are for this defect alone, spread at random, with no clusters or precipitates. The higher concentrations may be far more than the crystal can dissolve.", "A charged defect comes with free carriers or with other defects that balance its charge, and their own scattering is left out, as is any heat that carriers conduct. For a shallow dopant, the free carriers can scatter more than the dopant does.", "The charge's pull on the ions is included only within the supercell. In 16 tests in r²SCAN, carrying it on to 11 Å by Coulomb's law typically raised the added resistivity by about 10% (from −4 to +21%), so it's probably a little low here, unless other charges screen that pull. The rates at the lowest frequencies typically rose by half, and at most nearly threefold, while some others fell. In 56 more tests it moved the lowest resonance by over 10% in about a tenth, and at most by a factor of two.", "Spin–orbit coupling is left out.", "In r²SCAN, the added resistivity at 1e20 per cm³ changes by 3% without the finest mesh of wavevectors, by relaxation times, and by 3.7% if the second neighbours' own force constants come from the strain alone.", "The pure crystal's own force constants and scattering rates were calculated once beforehand, in 3,267 core-hours, which the runs below leave out.", "VASP prints its BRMIX warning once in a charged cell's first, rough run, since that starts from neutral atoms' density. That one is harmless."]}, "run_times": ["r²SCAN relaxation in VASP (80 atoms): 460 s on 16 vCPUs (Intel Xeon).", "r²SCAN force constants in VASP (80 atoms): 2,703 s on 16 vCPUs (AMD EPYC).", "the change in the force constants, and the supercell's stability, 4 runs: 2 to 3 s each on 4 vCPUs (AMD EPYC, Intel Xeon).", "r²SCAN relaxation in VASP (160 atoms): 2,098 s on 32 vCPUs (AMD EPYC).", "r²SCAN force constants in VASP, 2 runs (160 atoms): 2,748 to 3,637 s each on 32 vCPUs (AMD EPYC, Intel Xeon).", "the T-matrix, and the Boltzmann equation in phono3py, 3 runs: 309 to 360 s each on 16 vCPUs (AMD EPYC).", "the scattering's phase shifts, for any resonances, 3 runs: 76 to 128 s each on 16 vCPUs (AMD EPYC, Intel Xeon).", "HSE06 relaxation in VASP (80 atoms): 691 s on 32 vCPUs (AMD EPYC).", "HSE06 force constants in VASP, 2 runs (80 atoms): 1,533 to 1,779 s each on 32 vCPUs (AMD EPYC).", "PBEsol relaxation in VASP (80 atoms): 339 s on 16 vCPUs (Intel Xeon).", "PBEsol force constants in VASP (80 atoms): 792 s on 16 vCPUs (AMD EPYC)."]}